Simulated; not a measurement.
{"formula": "AsS2", "space_group": "P-1", "property": "band gap", "method": {"name": "HSE06, without phonons or spin–orbit coupling, but for the values that name the coupling", "program": "dft", "known_error": "In our tests on 150 semiconductors to which it gave 1 to 4 eV, HSE06 missed the measured gap by 0.3 eV on average, and was up to about 1 eV too narrow in ionic ones."}, "notes": ["HSE06's band edges were sought on its k-mesh, at points where the ground state's bands lie at or near their edges, and where its own levels pointed to a narrower gap. So a place that symmetry doesn't fix is usually taken from those bands, and is only rough.", "Coordinates of k are in the reciprocal axes of the conventional cell."], "caution": "The crystal's structure or ground state is in some doubt; see the notes after the results.", "values": {"band_gap_eV": 2.32, "gap_type": "indirect", "valence_top_at": "near k = (−0.18, 0.36, 0.38)", "conduction_bottom_at": "zone-boundary point k = (0, 0.5, 0.5)", "least_direct_gap_eV": 2.47, "least_direct_gap_at": "near k = (0.14, −0.2, 0.43)", "band_gap_with_spin_orbit_eV": 2.31}, "structure": {"cell": {"a": 3.878, "b": 5.65, "c": 7.351, "alpha": 68.69, "beta": 75.16, "gamma": 83.05}, "sites": [["As", "2i", 0.2328, 0.427, 0.2235], ["S", "2i", 0.2674, 0.7641, 0.9393], ["S", "2i", 0.4727, 0.3548, 0.6394]], "relaxed_in": "r²SCAN+rVV10", "starting_structure": "a calculated one from the Alexandria database"}, "ground_state": {"method": "r²SCAN+rVV10", "program": "dft", "energy_above_hull_meV_per_atom": 78, "band_gap_eV": 1.69, "magnetic_order": "none"}, "notes_on_the_results": {"notes": ["The gap with spin–orbit coupling is HSE06's, less the 0.01 eV that the coupling takes from the gap in r²SCAN on this structure.", "The remaining notes are on the crystal's structure and ground state.", "Another structure of this formula, one from OQMD in space group C2, whose strongest bonds, judged by their lengths, form layers, lies 62 meV per atom below the crystal.", "Another structure of this formula, one from the Materials Project in space group P2_1, lies 59 meV per atom below the crystal."]}, "run_times": {"this_property": ["HSE06 single point with band energies (6 atoms, 72 k-points, bands at 9 k-points): 12 s on 16 vCPUs (AMD EPYC).", "r²SCAN single point, 2 runs (6 atoms): 9 s (72 k-points) and 17 s (300 k-points) on 4 vCPUs (AMD EPYC).", "r²SCAN single point with band energies (6 atoms, 72 k-points, bands at 261 k-points): 6 s on 16 vCPUs (AMD EPYC).", "r²SCAN single point with band energies, 3 runs (6 atoms, 72 k-points): from 7 s (bands at 15 k-points) to 14 s (bands at 134 k-points) on 4 vCPUs (AMD EPYC), summing to 30 s.", "r²SCAN+SOC single point with band energies (6 atoms, 72 k-points, with a search for the band edges over many further k-points): 9 s on 16 vCPUs (AMD EPYC).", "Together these used 11 vCPU-minutes.", "Of these, the runs added for a study of the band edges with spin–orbit coupling (methods run: r²SCAN, r²SCAN+SOC) used 7.7 vCPU-minutes.", "A calculation may also rest on runs that weren't added for it."]}}